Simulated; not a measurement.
{"title": "A matched pair for the selective deposition of Ru: Ru(EtCp)₂, with SiMe₃(NMe₂) as the inhibitor, on Ru(0001) and on Si₃N₄", "precursor": "Ru(EtCp)₂ [bis(ethylcyclopentadienyl)ruthenium]", "inhibitor": "SiMe₃(NMe₂) [(dimethylamino)trimethylsilane]", "co-reactant": "H₂ [hydrogen]", "series": ["Selective deposition: each precursor, after SiMe₃(NMe₂) [(dimethylamino)trimethylsilane], on two surfaces. The first is bare Ru(0001), and the second is amorphous Si₃N₄ with 4.3 NH₂ and 4.3 NH per nm²", "Selective deposition: Ru(EtCp)₂ [bis(ethylcyclopentadienyl)ruthenium], after each inhibitor, on two surfaces. The first is bare Ru(0001), and the second is amorphous Si₃N₄ with 4.3 NH₂ and 4.3 NH per nm²", "Selective deposition: Ru(EtCp)₂ [bis(ethylcyclopentadienyl)ruthenium], after SiMe₃(NMe₂) [(dimethylamino)trimethylsilane], on two surfaces. The first is bare Ru(0001), and the second is each member in turn"], "method": "Plane-wave PAW DFT, on periodic slabs. Learned potentials quenched any glass and proposed the poses and paths, and r²SCAN+rVV10 refined the lowest, so it gives the structures, bond lengths and charges. The other functionals' energies are single points on those structures, with hybrids only where the slab has a gap. A lower pose or path may exist, and only a few sorts of first reaction were searched. On a layer those were up to three sorts at what is left of the surface, and one attack on the inhibitor.", "known_errors": "Such calculations failed our test of whether they predict a measured selectivity. A kinetic rule, which we fixed beforehand, turned their energies into a call of growth on one surface, on the other, or with no selectivity. It was right for 22 of 50 published cases (44%), where always saying “no selectivity” is right for 25. Of the 25 selective cases it got 6 and had 3 backwards, and it called 9 of the other 25 selective. Where all the functionals agreed it was right for 19 of 38. On 24 further cases it got 11, as does that same guess. This tests the slabs, the energies and that rule together, and says nothing of any one energy's accuracy. The simpler comparisons of rates that are given here weren't tested themselves, and neither they nor the methods' agreement should be read as a forecast of whether or where a film grows. Each surface is one small, ideal patch, which is taken to stay as it is. A rate is that of the most reactive site that was found, however scarce, so a face with few such sites can seem as reactive as one with many. Steps, grain boundaries, dirt, later reactions, the precursor's decomposition in the gas and the growth of nuclei are left out, so a ratio of first steps' rates isn't a film's selectivity. This method's transition states missed our check against measurements: r²SCAN+rVV10 put 18 of 19, mostly of small molecules on silicon and metals, lower against the gas than experiments do, and was off by 0.38 eV on average (76% of their mean size, or 3.7 decades in a rate at 250 °C), and rev-vdW-DF2 by 0.30 eV (59%). A second check judged r²SCAN+rVV10's mean errors by pass marks that we fixed beforehand. Its measurements are mostly of small molecules, and its desorptions mostly of weakly bound ones, near 200 K. The 55 free-energy barriers to desorption from metals were 22% off, mostly too high, which passes, but is no better than guessing one value for all (rev-vdW-DF2 was 30% off, mostly too low, and misses). Without Au and Ag r²SCAN+rVV10's error is 32%, which would miss. The 31 on bare oxides and graphite were 18% off, which passes (rev-vdW-DF2 was 29% off, and misses). The 20 prefactors of desorption were 1.5 decades off, mostly too high, which only just passes, but is no better than guessing one value for all. The 16 free-energy barriers to a first reaction on metals were 26% off, mostly too low, which misses (rev-vdW-DF2 was 26% off, mostly too low, and misses). The 14 free-energy barriers to a layer's decomposition on metals were 51% off, mostly too high, which misses, and is no better than guessing one value for all (rev-vdW-DF2 was 50% off, and misses). The worst was four times too high, in a perfect layer that left its fragments no free site, and 3 more layers gave no value. The 10 chances that a precursor reacts at a collision were 4.2 decades off, too high in 8, which misses, and is no better than guessing one value for all (rev-vdW-DF2 was 4.0 decades off, too high in 8, and misses). About half of those references are our estimates from the dose that saturates a face, whereas the calculation is for its best site. The 12 chances that H₂ or CH₄ reacts at a collision with a metal were 1.6 decades off, too high in 12, which passes (rev-vdW-DF2 was 1.0 decades off, too high in 10, and passes). The 43 full layers' densities were 27% off, which misses. On metals the outcome was right for 42 of 43 molecules that react on heating, and 18 of 27 that leave whole, which misses. Another 5 of its slowest cases hadn't ended. No rate was checked for a precursor of Mo, Ru or Hf, on a native oxide, or for any precursor on a layer. The Si₃N₄ slab isn't in its lowest form. The values here count from the slab as it was prepared, unless they say otherwise.", "definitions": "Energies are electronic ones, in eV, with no zero-point term. A binding energy, a top and a reaction energy count from the surface and the molecule apart, and are negative where they lie lower. A reaction's top is its highest saddle, or what stands in for one, and its products may lie higher still. Its barrier is that top above the whole molecule's bound state, as it's given. No barrier was searched between that state and the gas or a path's start, so the desorption barrier is taken as the binding's size. A reaction's values are those of the site where its path was followed, and its product may lie lower at another. A table of the fastest reaction's rates takes each method's own fastest at each temperature. But on a layer each reaction's way in from the gas was followed too, and gives the top where it's the harder step. A layer's loss counts from the intact layer, with any co-reactant apart. It's that of one of the better-held molecules, so a weaker one may go sooner, and the last ones later. A method that has no value for it is given r²SCAN+rVV10's in the fates. Those and the uptakes are a freshly dosed layer's, before any co-reactant. A star marks what is bound to the surface, and ·H a molecule or ligand that has taken up a hydrogen.", "rates": {"about": "Rates are by transition-state theory, from each named method's energies on r²SCAN+rVV10's structures, with a value for each temperature. The spread is the range of the methods' logarithms. rev-vdW-DF2 and optB88-vdW are close kin, so their agreement shows little. Gases are ideal, with their translation, rigid rotation, symmetry number and spin. Calculated vibrations are r²SCAN+rVV10's harmonic ones, of the whole molecule and of the surface's light atoms that it engages. A small imaginary one counts as real, and any under 50 cm⁻¹ is raised to that. Estimated vibrations come from a rule of ours, which turns a gas's rigid motions into soft vibrations and is fitted to calculated ones, so their prefactors are only typical ones. On 919 calculated states, most of them outside that fit, it misses the free energy's thermal part by 12% on average (about 13-fold in a rate at 280 °C), and by far more with bulky ligands, so it's shifted to match a like calculated state where there is one. For a bulky precursor that is bonded or reacting on an insulator's layer, that shift instead comes from fits of ours to how tightly its structure is held, made on about 4,000 calculated states. With each face left out in turn, they miss those states' thermal part by 5% on average (about threefold in a rate at 250 °C). They're less sure in the most crowded states, and at a top that is no saddle. On a conductor's layer the same fits are used, and are less sure, since they were made on insulators. They're corrected there by half of their mean miss on the clean face, for that precursor or else for others. Every site is taken to cover 0.2 nm², to match the calculated one, to ignore its neighbours and to trap each molecule that strikes it while it's empty. Desorption follows from that by detailed balance. “At once” marks a constant over kT/h, about 10¹³ s⁻¹, where this theory fails and no spread is given. A reaction's rate is how fast an unreacted site is converted for good, if that were its only reaction. A product can fall back until its by-product leaves, or until a further step uses it up, which is assumed to take a second. Only the time that a site spends unreacted is counted, so a rate can exceed that step's. A layer's group that leaves as a molecule counts as lost only once it's in the gas. An H atom that splits off an arriving molecule on a metal is assumed not to return. The rate includes the wait for a molecule, so it can't exceed the collisions, and methods that all reach that limit may still differ on the barrier. Tunnelling, other conformers and a weakly bound molecule's free gliding are left out, so the spread isn't the whole error. These are single steps on an ideal face, and not rates of growth.", "celsius": [150, 250, 350], "pressures_Pa": {"precursor": 10, "inhibitor": 100, "co-reactant": 100}}, "surfaces": {"Ru(0001)": {"is": "bare Ru(0001)", "work_function_eV": {"r²SCAN+rVV10": 5.15}}, "Si₃N₄": {"is": "amorphous Si₃N₄ with 4.3 NH₂ and 4.3 NH per nm²", "note": "This is one patch of 1.2 nm² of one glass, whose sites differ from each other and from other patches'. Its top has tetrahedra that share an edge, which may be unusually reactive.", "slab's_band_edges_from_the_vacuum_eV": {"r²SCAN+rVV10": {"highest_filled": -4.53, "lowest_empty": -0.76}, "HSE06-D3(BJ)": {"highest_filled": -5.15, "lowest_empty": -0.75}}}}, "precursor_on_the_clean_surfaces": {"Ru(0001)": {"cell": "1.01 nm², 64 atoms before the gas, 3×3 k-points and 510 eV", "doubts": ["Some of these results are doubtful; see the notes after them."], "whole_molecule": {"held_by": "3 bonds between its Ru and the face's Ru and 5 bonds between its C and the face's Ru", "shortest_distances_Å": {"its Ru to the face's Ru": 2.56, "its C to the face's Ru": 2.14}, "its_most_stretched_bond": "Ru–C, by 114%", "bader_charge_of_the_bound_molecule_e": -0.38, "binding_energy_eV": {"r²SCAN+rVV10": -3.15, "rev-vdW-DF2": -2.7, "optB88-vdW": -2.62, "spread": "0.53 eV (17%)"}, "vibrations": "calculated", "desorption": {"log10_prefactor_per_second_at_250_C": 18.1, "log10_rate_constant_per_second": {"r²SCAN+rVV10": [-20.3, -13.0, -8.0], "rev-vdW-DF2": [-15.0, -8.6, -4.3], "optB88-vdW": [-14.0, -7.9, -3.7], "spread": [6.3, 5.1, 4.3]}}}, "fastest_reaction_by_r²SCAN+rVV10_at_250_C": {"equation": "Ru(EtCp)₂ → C₁₄H₁₇Ru* + H*, by C–H scission", "doubts": ["Its top is the highest structure on the lowest way through all that DFT's search calculated, and may be no true saddle.", "Some of these results are doubtful; see the notes after them."], "sort": "scission of one of its C–H bonds", "lengths_at_its_top_Å": {"C–H, parting": 1.44}, "bader_charge_of_the_gas's_atoms_at_its_end_e": -0.59, "barrier_eV": {"r²SCAN+rVV10": 0.21, "rev-vdW-DF2": 0.18, "optB88-vdW": 0.22, "spread": "0.04 eV (19%)"}, "reaction_energy_eV": {"r²SCAN+rVV10": -3.94, "rev-vdW-DF2": -3.44, "optB88-vdW": -3.31, "spread": "0.63 eV (16%)"}, "vibrations": "calculated", "log10_prefactor_per_second_at_250_C": 13.0, "notes_on_the_results": {"doubts": ["An approximate top stands in for its transition state, so its rate is rough.", "On its path the molecule comes near its periodic image, so the values include that contact."]}}, "log10_rate_of_the_fastest_reaction_per_site_per_second": {"r²SCAN+rVV10": [4.2, 4.1, 4.1], "rev-vdW-DF2": [4.2, 4.1, 4.1], "optB88-vdW": [4.2, 4.1, 4.1], "spread": [0.0, 0.0, 0.0]}, "other_reactions": [{"equation": "Ru(EtCp)₂ → Ru(EtCp)* + EtCp*", "no_result": "DFT followed it, but its top, its product or its rate was unsound, so its values are left out. As calculated it wasn't clearly faster than those that are given, though it might be."}], "notes_on_the_results": {"doubts": ["The bound molecule comes within 2.3 Å of its periodic image, so its energy includes that contact.", "The bound molecule has a bond far longer than in the gas (Ru–C, by 114%), so it's only loosely called whole. Its binding, and the barriers that count from it, are those of a molecule that has already opened or partly come apart."]}}, "Si₃N₄": {"cell": "1.16 nm², 105 atoms before the gas, 1×1 k-points and 510 eV", "doubts": ["Some of these results are doubtful; see the notes after them."], "whole_molecule": {"held_by": "no bond or hydrogen bond, going by distances", "shortest_distances_Å": {"its H to the face's Si": 2.65}, "bader_charge_of_the_bound_molecule_e": -0.01, "binding_energy_eV": {"r²SCAN+rVV10": -0.91, "rev-vdW-DF2": -0.8, "optB88-vdW": -1.08, "HSE06-D3(BJ)": -1.05, "ωB97M-V": -1.04, "spread": "0.28 eV (31%)"}, "vibrations": "calculated", "desorption": {"log10_prefactor_per_second_at_250_C": 17.6, "log10_rate_constant_per_second": {"r²SCAN+rVV10": [8.0, 9.8, 11.0], "rev-vdW-DF2": [9.3, 10.9, 12.0], "optB88-vdW": [6.0, 8.2, 9.7], "HSE06-D3(BJ)": [6.3, 8.5, 9.9], "ωB97M-V": [6.5, 8.6, 10.0], "spread": [3.3, 2.7, 2.3]}}}, "fastest_reaction_by_r²SCAN+rVV10_at_250_C": {"equation": "N–H* + Ru(EtCp)₂ → N–Ru(EtCp)* + EtCpH", "doubts": ["Some of these results are doubtful; see the notes after them."], "sort": "exchange of its EtCp with the face's N–H", "lengths_at_its_top_Å": {"N–H, parting": 1.43, "H–C, forming": 1.29, "Ru–N, forming": 2.11}, "barrier_eV": {"r²SCAN+rVV10": 2.53, "rev-vdW-DF2": 2.42, "optB88-vdW": 2.37, "HSE06-D3(BJ)": 2.73, "ωB97M-V": 3.03, "spread": "0.66 eV (26%)"}, "reaction_energy_with_the_by_product_in_the_gas_eV": {"r²SCAN+rVV10": 1.74, "rev-vdW-DF2": 1.67, "optB88-vdW": 1.47, "HSE06-D3(BJ)": 1.69, "ωB97M-V": 1.82, "spread": "0.35 eV (20%)"}, "desorption_barrier_of_the_by_product_eV": {"r²SCAN+rVV10": 0.66, "rev-vdW-DF2": 0.56, "optB88-vdW": 0.74, "HSE06-D3(BJ)": 0.54, "ωB97M-V": 0.48, "spread": "0.26 eV (39%)"}, "vibrations": "calculated", "log10_prefactor_per_second_at_250_C": 12.3, "notes_on_the_results": {"doubts": ["A stretch of its way has no located saddle, and a higher one may lie there.", "A path with a saddle 0.18 eV lower was passed over, for its poorer product or its other stages."]}}, "log10_rate_of_the_fastest_reaction_per_site_per_second": {"r²SCAN+rVV10": [-20.0, -16.4, -14.0], "rev-vdW-DF2": [-20.1, -16.5, -14.1], "optB88-vdW": [-16.2, -13.4, -11.4], "HSE06-D3(BJ)": [-20.8, -17.1, -14.5], "ωB97M-V": [-24.4, -20.1, -17.0], "spread": [8.2, 6.7, 5.6]}, "notes_on_the_results": {"doubts": ["The bound molecule comes within 2.7 Å of its periodic image, so its energy includes that contact."]}}}, "inhibitor_on_the_clean_surfaces": {"Ru(0001)": {"cell": "1.01 nm², 64 atoms before the gas, 3×3 k-points and 510 eV", "whole_molecule": {"held_by": "1 bond between its N and the face's Ru", "shortest_distances_Å": {"its N to the face's Ru": 2.35}, "its_most_stretched_bond": "Si–N, by 5%", "bader_charge_of_the_bound_molecule_e": 0.03, "binding_energy_eV": {"r²SCAN+rVV10": -1.45, "rev-vdW-DF2": -1.1, "optB88-vdW": -1.15, "spread": "0.35 eV (24%)"}, "vibrations": "calculated", "desorption": {"log10_prefactor_per_second_at_250_C": 18.7, "log10_rate_constant_per_second": {"r²SCAN+rVV10": [1.7, 5.0, 7.2], "rev-vdW-DF2": [5.9, 8.4, 10.0], "optB88-vdW": [5.3, 7.9, 9.6], "spread": [4.2, 3.4, 2.8]}}}, "fastest_reaction_by_r²SCAN+rVV10_at_250_C": {"equation": "SiMe₃(NMe₂) → C₅H₁₄NSi* + H*, by C–H scission", "doubts": ["Some of these results are doubtful; see the notes after them."], "sort": "scission of one of its C–H bonds", "lengths_at_its_top_Å": {"C–H, parting": 1.45}, "bader_charge_of_the_gas's_atoms_at_its_end_e": -0.6, "barrier_eV": {"r²SCAN+rVV10": 0.3, "rev-vdW-DF2": 0.34, "optB88-vdW": 0.47, "spread": "0.17 eV (57%)"}, "top_eV": {"r²SCAN+rVV10": -1.16, "rev-vdW-DF2": -0.77, "optB88-vdW": -0.69, "spread": "0.47 eV (41%)"}, "reaction_energy_eV": {"r²SCAN+rVV10": -2.25, "rev-vdW-DF2": -1.81, "optB88-vdW": -1.68, "spread": "0.57 eV (25%)"}, "vibrations": "calculated", "log10_prefactor_per_second_at_250_C": 12.0, "notes_on_the_results": {"doubts": ["Its reaction energy is that of a lower form of the product, to which no way was calculated."]}}, "log10_rate_of_the_fastest_reaction_per_site_per_second": {"r²SCAN+rVV10": [5.4, 5.3, 5.3], "rev-vdW-DF2": [5.4, 5.3, 5.1], "optB88-vdW": [5.4, 5.2, 4.7], "spread": [0.0, 0.1, 0.6]}, "other_reactions": [{"equation": "SiMe₃(NMe₂) → SiMe₃* + NMe₂*", "doubts": ["Some of these results are doubtful; see the notes after them."], "r²SCAN+rVV10": {"reaction_energy_eV": -2.14}, "notes_on_the_results": {"doubts": ["No path was found.", "On its path the molecule comes near its periodic image, so the values include that contact.", "Its reaction energy is that of a lower form of the product, to which no way was calculated."]}}]}, "Si₃N₄": {"cell": "1.16 nm², 105 atoms before the gas, 1×1 k-points and 510 eV", "whole_molecule": {"held_by": "1 hydrogen bond between its N and the face's H", "shortest_distances_Å": {"its N to the face's H": 2.12}, "bader_charge_of_the_bound_molecule_e": 0.01, "binding_energy_eV": {"r²SCAN+rVV10": -0.71, "rev-vdW-DF2": -0.63, "optB88-vdW": -0.85, "HSE06-D3(BJ)": -0.76, "ωB97M-V": -0.79, "spread": "0.22 eV (31%)"}, "vibrations": "calculated", "desorption": {"log10_prefactor_per_second_at_250_C": 17.7, "log10_rate_constant_per_second": {"r²SCAN+rVV10": [10.6, 12.0, 12.9], "rev-vdW-DF2": [11.5, 12.8, "at once"], "optB88-vdW": [9.0, 10.7, 11.8], "HSE06-D3(BJ)": [10.0, 11.5, 12.5], "ωB97M-V": [9.7, 11.3, 12.3], "spread": [2.5, 2.1, null]}}}, "fastest_reaction_by_r²SCAN+rVV10_at_250_C": {"equation": "N–H* + SiMe₃(NMe₂) → N–SiMe₃* + HNMe₂", "sort": "exchange of its NMe₂ with the face's N–H", "lengths_at_its_top_Å": {"N–H, parting": 1.58, "H–N, forming": 1.1, "Si–N, forming": 2.41}, "barrier_eV": {"r²SCAN+rVV10": 1.38, "rev-vdW-DF2": 1.32, "optB88-vdW": 1.37, "HSE06-D3(BJ)": 1.37, "ωB97M-V": 1.45, "spread": "0.13 eV (9%)"}, "top_eV": {"r²SCAN+rVV10": 0.67, "rev-vdW-DF2": 0.69, "optB88-vdW": 0.52, "HSE06-D3(BJ)": 0.61, "ωB97M-V": 0.66, "spread": "0.17 eV (25%)"}, "reaction_energy_with_the_by_product_in_the_gas_eV": {"r²SCAN+rVV10": -0.42, "rev-vdW-DF2": -0.34, "optB88-vdW": -0.43, "HSE06-D3(BJ)": -0.54, "ωB97M-V": -0.44, "spread": "0.20 eV (48%)"}, "desorption_barrier_of_the_by_product_eV": {"r²SCAN+rVV10": 0.5, "rev-vdW-DF2": 0.45, "optB88-vdW": 0.59, "HSE06-D3(BJ)": 0.53, "ωB97M-V": 0.55, "spread": "0.14 eV (28%)"}, "vibrations": "calculated", "log10_prefactor_per_second_at_250_C": 11.4}, "log10_rate_of_the_fastest_reaction_per_site_per_second": {"r²SCAN+rVV10": [-9.9, -8.2, -7.1], "rev-vdW-DF2": [-10.1, -8.4, -7.2], "optB88-vdW": [-8.0, -6.8, -5.9], "HSE06-D3(BJ)": [-9.2, -7.7, -6.6], "ωB97M-V": [-9.8, -8.1, -7.0], "spread": [2.1, 1.6, 1.3]}}}, "inhibitor_layers": {"Ru(0001)": {"form": "a layer of SiC₅H₁₄N from SiMe₃(NMe₂), held by C–Ru and N–Ru bonds (SiMe₃(NMe₂) → SiC₅H₁₄N* + ½ H₂)", "molecules_in_the_cell": 3, "molecules_per_nm2": 1.9, "height_Å": 5.4, "bonds_to_the_face": {"C–Ru": {"for_each_molecule": 3.0, "mean_Å": 2.33}, "N–Ru": {"for_each_molecule": 1.0, "mean_Å": 2.34}}, "share_of_the_face_hidden_from_above": 0.8, "widest_opening_from_above_Å": 1.8, "widest_opening_with_one_missing_Å": 7.6, "energy_of_adding_the_first_eV": {"r²SCAN+rVV10": -1.65, "rev-vdW-DF2": -1.35, "optB88-vdW": -1.29, "spread": "0.36 eV (22%)"}, "loss_by_heat": {"equation": "C₅H₁₄NSi* → CH₂* + C₄H₁₂NSi*", "doubts": ["Only the scission of one of each molecule's Si–C bonds was searched. Its other bonds may part far sooner.", "Some of these results are doubtful; see the notes after them."], "top_eV": {"r²SCAN+rVV10": 0.25, "rev-vdW-DF2": 0.23, "optB88-vdW": 0.3, "spread": "0.07 eV (28%)"}, "reaction_energy_eV": {"r²SCAN+rVV10": -0.73, "rev-vdW-DF2": -0.68, "optB88-vdW": -0.59, "spread": "0.14 eV (19%)"}, "vibrations": "calculated and estimated", "log10_rate_of_crossing_its_top_per_molecule_per_second": {"r²SCAN+rVV10": [10.1, 10.6, 11.0], "rev-vdW-DF2": [10.3, 10.8, 11.1], "optB88-vdW": [9.4, 10.1, 10.5], "spread": [0.9, 0.7, 0.6]}, "notes_on_the_results": {"doubts": ["By r²SCAN+rVV10 at 250 °C its product mostly falls back, so its rate of crossing is an upper limit on its decomposing by this path.", "Another proposed path, which might be lower, came to nothing in DFT.", "In C₅H₁₄NSi* → CH₂* + C₄H₁₂NSi* nothing was followed to the gas. Its products were reached by no joined path, and may still lie far above their lowest places. So the molecule may decompose nearly as fast as it crosses that top.", "Its reaction energy is that of a lower form of the product, to which no way was calculated."]}}, "loss_by_H₂": {"equation": "C₅H₁₄NSi* + H₂ → SiMe₃(NMe₂) + H*", "doubts": ["Some of these results are doubtful; see the notes after them."], "top_eV": {"r²SCAN+rVV10": -0.13, "rev-vdW-DF2": 0.01, "optB88-vdW": 0.06, "spread": "0.19 eV (146%)"}, "reaction_energy_with_the_by_product_in_the_gas_eV": {"r²SCAN+rVV10": 0.61, "rev-vdW-DF2": 0.45, "optB88-vdW": 0.54, "spread": "0.16 eV (26%)"}, "vibrations": "calculated", "log10_rate_per_molecule_per_second": {"r²SCAN+rVV10": [-1.6, 2.5, 4.5], "rev-vdW-DF2": [1.6, 3.6, 3.9], "optB88-vdW": [2.0, 3.4, 3.5], "spread": [3.6, 1.1, 1.0]}, "notes_on_the_results": {"doubts": ["Its path passes through a minimum at -1.14 eV in r²SCAN+rVV10, and its rate includes the wait there, with another state's vibrations standing in for that minimum's.", "This is of H₂'s binding. The face has rearranged under the bound molecule, in that 2 of its Ru–C and 1 of its Ru–H bonds parted. The binding includes that, and no barrier to it was searched for.", "This is of H₂'s binding. The bound molecule has a bond far longer than in the gas (H–H, by 31%), so it's only loosely called whole.", "The layer is crowded, in that its weakest molecule gains 0.4 eV less than a lone one in r²SCAN+rVV10. Any one molecule's loss can relieve that, so a fast loss may only thin the layer."]}}}, "Si₃N₄": {"no_layer": "No layer was built, since by r²SCAN+rVV10 the whole molecule leaves within a second even at 100 °C, and no reaction that was found would leave a lasting product within an hour at 1 kPa and up to 400 °C."}}, "precursor_on_a_full_layer": {"Ru(0001)": {"note": "These take the layer as given, though r²SCAN+rVV10 doesn't show it to stay at 150 or 250 or 350 °C.", "cell": "1.57 nm², with 163 atoms in the slab and its layer, 2×2 k-points and a cutoff of 510 eV", "not_searched": ["The clean face's reaction Ru(EtCp)₂ → Ru(EtCp)* + EtCp* wasn't searched here."], "whole_molecule": {"held_by": "no bond or hydrogen bond, going by distances", "shortest_distances_Å": {"its H to an inhibitor's H": 2.06}, "height_of_its_Ru_above_the_undisturbed_layer's_highest_heavy_atom_Å": 2.9, "bader_charge_of_the_bound_molecule_e": -0.01, "binding_energy_eV": {"r²SCAN+rVV10": -0.63, "rev-vdW-DF2": -0.56, "optB88-vdW": -0.82, "spread": "0.26 eV (41%)"}, "vibrations": "estimated", "desorption": {"log10_rate_constant_per_second": {"r²SCAN+rVV10": [12.0, "at once", "at once"], "rev-vdW-DF2": [12.8, "at once", "at once"], "optB88-vdW": [9.8, 11.4, 12.5], "spread": [3.0, null, null]}}}, "fastest_reaction_by_r²SCAN+rVV10_at_250_C": {"equation": "Ru(EtCp)₂ → C₁₄H₁₇Ru* + H*, by C–H scission", "doubts": ["Some of these results are doubtful; see the notes after them."], "sort": "scission of one of its C–H bonds", "lengths_at_its_top_Å": {"C–H, parting": 1.51}, "barrier_eV": {"r²SCAN+rVV10": 0.75, "rev-vdW-DF2": 0.95, "optB88-vdW": 0.91, "spread": "0.20 eV (27%)"}, "reaction_energy_eV": {"r²SCAN+rVV10": -0.47, "rev-vdW-DF2": -0.14, "optB88-vdW": -0.47, "spread": "0.33 eV (70%)"}, "vibrations": "estimated", "log10_prefactor_per_second_at_250_C": 12.6, "notes_on_the_results": {"doubts": ["By r²SCAN+rVV10 at 250 °C its H could return within a second, so its rate holds only if that H is carried off.", "The search moved inhibitors by up to 2.6 Å across the face, and the energies include that. No barrier to those moves was calculated, so the layer may block more than this shows."]}}, "log10_rate_of_the_fastest_reaction_per_site_per_second": {"r²SCAN+rVV10": [-1.5, -1.6, -1.6], "rev-vdW-DF2": [-4.8, -4.3, -3.8], "optB88-vdW": [-1.3, -1.4, -1.4], "spread": [3.5, 2.9, 2.4]}}}, "precursor_on_a_layer_with_one_molecule_missing": {"Ru(0001)": {"note": "These take the layer as given, though r²SCAN+rVV10 doesn't show it to stay at 150 or 250 or 350 °C.", "cell": "1.57 nm², with 142 atoms in the slab and its layer, 2×2 k-points and a cutoff of 510 eV", "not_searched": ["No further reaction was searched, since in the learned potential the precursor reacts freely with the face itself."], "whole_molecule": {"held_by": "bonding of its Ru to the face's Ru, bonding of its H to the face's Ru and bonding of its C to the face's Ru", "shortest_distances_Å": {"its H to the face's Ru": 1.79, "its Ru to the face's Ru": 2.47}, "height_of_its_Ru_above_the_undisturbed_layer's_highest_heavy_atom_Å": -2.6, "bader_charge_of_the_bound_molecule_e": -0.33, "binding_energy_eV": {"r²SCAN+rVV10": -0.91, "rev-vdW-DF2": -0.58, "optB88-vdW": -0.83, "spread": "0.33 eV (36%)"}, "vibrations": "estimated", "desorption": {"log10_prefactor_per_second_at_250_C": 18.0, "log10_rate_constant_per_second": {"r²SCAN+rVV10": [6.7, 8.9, 10.3], "rev-vdW-DF2": [10.6, 12.0, 13.0], "optB88-vdW": [7.6, 9.6, 10.9], "spread": [3.9, 3.1, 2.7]}}}, "fastest_reaction_by_r²SCAN+rVV10_at_250_C": {"equation": "Ru(EtCp)₂ → C₁₄H₁₇Ru* + H*, by C–H scission", "doubts": ["Some of these results are doubtful; see the notes after them."], "sort": "scission of one of its C–H bonds", "lengths_at_its_top_Å": {"C–H, parting": 1.4}, "barrier_eV": "Its top lies below the bound state that is given.", "top_eV": {"r²SCAN+rVV10": -1.06, "rev-vdW-DF2": -0.71, "optB88-vdW": -0.91, "spread": "0.35 eV (33%)"}, "reaction_energy_eV": {"r²SCAN+rVV10": -1.36, "rev-vdW-DF2": -0.99, "optB88-vdW": -1.31, "spread": "0.37 eV (27%)"}, "vibrations": "estimated", "notes_on_the_results": {"doubts": ["By r²SCAN+rVV10 at 250 °C its H could return within a second, so its rate holds only if that H is carried off.", "Its saddle wasn't followed down to the reactants and the products."]}}, "log10_rate_of_the_fastest_reaction_per_site_per_second": {"r²SCAN+rVV10": [4.2, 4.1, 4.1], "rev-vdW-DF2": [4.2, 4.1, 4.1], "optB88-vdW": [4.2, 4.1, 4.1], "spread": [0.0, 0.0, 0.0]}}}, "comparison": {"about": "These are calculated steps on ideal slabs, and no forecast of whether or where a film grows, even where the methods agree. A rule that we built on such steps called 22 of 50 published cases of selective deposition rightly (44%), where always saying “no selectivity” gets 25. What follows comes from the same states as the rates above. The precursor's uptake is how often an empty site gains it for at least a second. Where the bound molecule stays that long, every collision is assumed to count, less any that a calculated saddle before that state turns back. Otherwise it's the collisions times the chance of its likeliest reaction that leaves its central atom there. It has a range where a product can fall back or carry that atom off, or where the whole molecule, if it ignored its neighbours, would fill most sites but leaves within a second, as the further step that uses that state up takes a second or no time. Where r²SCAN+rVV10 has a by-product leave within that second, its calculated exit is the further step, and gives no range. By our own criterion the inhibitor stays where a lone molecule takes the layer's form within 100 s at 100 Pa, and then can't return to the gas within a second. A form that loses an H to a metal, or an acidic one to a bare metallic nitride's N or a metal's adsorbed O (whose hop to the metal is assumed), stays instead unless it's over 0.2 eV uphill in free energy, with that H adsorbed or gone as H₂ at 0.1 Pa, and always where we lack the H's energy. The layer is then taken to be complete, unless heat removes one of its molecules, or takes one over the top of a scission on a metal (other than a β hydrogen's), within a second, which may only thin it, and the precursor then has no rate. Nor has it where a form that wouldn't last crosses such a top, or loses one of two fragments other than H, sooner than it returns to the gas. Otherwise, where no form stays the surface is taken to be clean, though a few molecules may still break there, and where only another form does, whose layer wasn't calculated, the precursor has no rate. A layer is full by our own cut-off on what a further molecule gains, and a missing molecule's site is as it was before the inhibitor came. Further bonds, cross-links and reactions of a molecule's leftover ligands are left out, and only a few sorts of loss were searched. A form that has given off a by-product is assumed not to return, though on a hydroxylated oxide it might, by taking a neighbouring OH's proton.", "the_inhibitor's_fate": {"Ru(0001)": {"note": "These leave out a possible way of decomposing, which wasn't searched.", "r²SCAN+rVV10": ["thins or decomposes", "thins or decomposes", "thins or decomposes"], "rev-vdW-DF2": ["thins or decomposes", "thins or decomposes", "thins or decomposes"], "optB88-vdW": ["thins or decomposes", "thins or decomposes", "thins or decomposes"]}, "Si₃N₄": {"r²SCAN+rVV10": ["reacts too slowly to stay", "reacts too slowly to stay", "reacts too slowly to stay"], "rev-vdW-DF2": ["reacts too slowly to stay", "reacts too slowly to stay", "reacts too slowly to stay"], "optB88-vdW": ["reacts too slowly to stay", "reacts too slowly to stay", "reacts too slowly to stay"], "HSE06-D3(BJ)": ["reacts too slowly to stay", "reacts too slowly to stay", "reacts too slowly to stay"], "ωB97M-V": ["reacts too slowly to stay", "reacts too slowly to stay", "reacts too slowly to stay"]}}, "log10_of_the_precursor's_uptake_on_Ru(0001)_over_that_on_Si₃N₄": {"without the inhibitor": {"r²SCAN+rVV10": [24.2, 20.6, 18.1], "rev-vdW-DF2": [24.3, 20.7, 18.2], "optB88-vdW": [20.4, 17.5, 15.5], "spread": [3.9, 3.2, 2.7]}}, "at_250_C": {"the inhibitor": "By r²SCAN+rVV10, on Ru(0001) the inhibitor thins or decomposes, and on Si₃N₄ it reacts too slowly to stay. On Ru(0001) heat breaks up a better-held molecule of the layer in very roughly 10^-11 s (C₅H₁₄NSi* → CH₂* + C₄H₁₂NSi*, -0.7 eV), though its fragments may rejoin. What that leaves can differ from the calculated gap. On Ru(0001) H₂ removes a better-held molecule of the layer in about 10^-3 s (C₅H₁₄NSi* + H₂ → SiMe₃(NMe₂) + H*, +0.6 eV), which may only thin it, as it's crowded. What that leaves can differ from the calculated gap.", "without the inhibitor": "By r²SCAN+rVV10, on Ru(0001) the precursor binds by 3.2 eV and stays, and is assumed to be taken up at every collision, which is an upper limit, as any barrier on its way in is left out. On Ru(0001) its bound state already has a bond far longer than in the gas, and so is partly reacted. On Si₃N₄ the precursor is taken up by reacting (N–H* + Ru(EtCp)₂ → N–Ru(EtCp)* + EtCpH), at under 10^-10 s⁻¹. On Si₃N₄ part of that reaction's way has no calculated top, so the rate may be too high. On Si₃N₄ that reaction may have an easier way than the one that is given, so the rate may be too low. Its calculated uptake is at least tenfold faster on Ru(0001) by all 3 methods."}}, "run_times": {"about": "Measured hours of all the calculations that this pair draws on, most of which other records share. A card is a GPU.", "programs": ["dft", "dft", "PET-MAD-S 1.6.0", "simple-dftd3 1.7"], "r²SCAN+rVV10": {"core_hours": 1956.25, "card_hours": 0.31}, "rev-vdW-DF2": {"core_hours": 167.18}, "optB88-vdW": {"core_hours": 161.6}, "HSE06-D3(BJ)": {"core_hours": 0.11, "card_hours": 0.06}, "ωB97M-V": {"core_hours": 0.29, "card_hours": 0.11}, "searches, and other runs": {"core_hours": 491.73, "card_hours": 0.16}}}